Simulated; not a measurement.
{"formula": "BaWO4", "space_group": "P2_1/c", "property": "point defect", "of": {"defect": "Nb on W's site", "site": ["W", "4e", 0.0112, 0.1563, 0.4186]}, "method": {"name": "DD-RSH-CAM supercell at one k-point, with the atoms held where r²SCAN left them after a search in PBEsol, and corrected for its size", "program": "VASP 6.6.1, with our DFT code for the band gap and the permittivities, and pydefect 0.10.1 for the correction", "known_error": "Four deep acceptors' levels were 0.4 to 1.2 eV deeper than measured."}, "notes": ["VASP then ran DD-RSH-CAM on five of the defect's structures and on the perfect cell, with the atoms held. Those are the states that were stable in r²SCAN or might become so, with any other spin that lay lowest in PBEsol but that neither of the two could hold, and the hybrid hasn't tested any other charge. The valence-band top is the perfect cell's highest level, moved by r²SCAN's step from its k-point to the true top, and the gap of 6.5 eV is DD-RSH-CAM's by our DFT code. These values leave out spin–orbit coupling, which narrows the ground state's gap by 0.06 eV. DD-RSH-CAM's share of exact exchange falls from 100% at short range to 25% at long range, which is the inverse of the crystal's electronic permittivity, and is half way between at 0.3 Å. Where a band edge is made of d levels whose shell isn't full, DD-RSH-CAM's gap can be far too wide: by 1 to 3 eV in the monoxides from MnO to NiO (Liu et al., 2020, J. Phys.: Condens. Matter 32, 015502). In our tests it is 0.7 eV too wide in TiO₂, whose shell is empty, and in LiCoO₂, whose cobalt has no moment, it is 6.5 eV where HSE06 gives 4.2.", "The remaining notes are on the crystal's structure and ground state.", "A real form can lie above another if it is made at high pressure or temperature. DFT can also misrank two forms, as r²SCAN puts rutile above anatase, and hcp Co above bcc.", "In a wide-gap oxide of Ti, V, Nb, Ta, Mo or W, the gap in r²SCAN is typically 0 to 15% below the measured edge of absorption, by our tests."], "caution": "Some of these results are doubtful; see the notes after them.", "structure": {"cell": {"a": 7.513, "b": 7.168, "c": 14.758, "beta": 116.23}, "sites": [["Ba", "4e", -0.0002, 0.1539, 0.1574], ["Ba", "4e", 0.4969, 0.5633, 0.8536], ["W", "4e", 0.0112, 0.1563, 0.4186], ["W", "4e", 0.4269, 0.5546, 0.5838], ["O", "4e", 0.1237, 0.0736, 0.5746], ["O", "4e", 0.1437, 0.7515, 0.7056], ["O", "4e", 0.1606, 0.1358, 0.974], ["O", "4e", 0.1779, 0.0232, 0.3875], ["O", "4e", 0.2235, 0.7264, 0.5465], ["O", "4e", 0.3797, 0.0856, 0.1718], ["O", "4e", 0.374, 0.1885, 0.83], ["O", "4e", 0.4223, 0.635, 0.4464]], "relaxed_in": "r²SCAN", "starting_structure": "a calculated one from the Materials Project"}, "values": {"stable_charges": null, "transition_levels": null}, "ground_state": {"method": "r²SCAN", "program": "our DFT code", "energy_above_hull_meV_per_atom": 35, "magnetic_order": "none"}, "notes_on_the_results": {"notes": ["Charges from +3 to −1 were calculated, in a supercell of 96 atoms whose images lie 10.4 Å apart. There, at one mean-value k-point, away from Γ, VASP relaxed 16 defect structures with PBEsol, and then, with r²SCAN, the best at each charge that the defect held. A relaxation stops, often at its first step in the second functional, once it is predicted to gain under 4 meV more in the first or 8 meV in the second, and that gain is counted. One that runs out of steps may have up to 50 meV left. The size correction (after Kumagai and Oba) uses a static permittivity of 13.5 to 18.4 by axis. Of two sites it is on the one that is lowest at a charge of −1, by 0.04 eV in PBEsol. Its other charges were started only there, and on another site its levels may differ.", "Its levels in DD-RSH-CAM aren't settled, since not every run finished soundly.", "Counting from the valence-band top, the study from r²SCAN's energies, in HSE06's gap of 5.1 eV, has (+2/+1) at 0.93 eV; (+1/0) at 1.16 eV; (0/−1) at 1.32 eV. That puts (+2/+1) 4.20 eV, (+1/0) 3.97 eV and (0/−1) 3.81 eV below HSE06's conduction-band bottom.", "These further numbers aren't settled. By DD-RSH-CAM's own states, at +2, +1, 0 and −1, (+2/+1) lies 2.08 eV above the valence-band top, and (+1/−1) lies 2.43 eV above the valence-band top.", "The remaining notes are on the crystal's structure and ground state.", "The crystal lies 35 meV per atom above another structure of this formula, one from the Materials Project in space group I4_1/a."]}, "run_times": {"this_property": ["Our DFT code, r²SCAN DFPT permittivity and Born charges with their ground state (48 atoms, 18 k-points, further k-points of its own for the field's response): 41 s on 16 vCPUs (AMD EPYC).", "Our DFT code, RPA@r²SCAN dielectric matrix at one q-point with its ground state (48 atoms, 2 k-points, 2,974 empty bands, 100 eV screening cutoff): 6.6 min on 16 vCPUs (AMD EPYC).", "Our DFT code, DD-RSH-CAM single point (48 atoms, 8 k-points): 2.5 min on 32 vCPUs (AMD EPYC).", "Our DFT code, DD-RSH-CAM's screened stand-in single point with band energies (48 atoms, 8 k-points, bands at 1 k-point): 4.0 min on 32 vCPUs (AMD EPYC).", "Our DFT code, r²SCAN single point (48 atoms, 18 k-points): 12 s on 16 vCPUs (AMD EPYC).", "Our DFT code, HSE06 single point with band energies (48 atoms, 8 k-points, bands at 1 k-point): 2.3 min on 32 vCPUs (AMD EPYC).", "Our DFT code, r²SCAN single point with band energies (48 atoms, 32 k-points, bands at 4 k-points): 16 s on 16 vCPUs (AMD EPYC).", "Our DFT code, r²SCAN DFPT Γ-point phonons, permittivity and Born charges with their ground state (48 atoms, 18 k-points, further k-points of its own for the field's response): 4.6 min on 16 vCPUs (AMD EPYC).", "pydefect, finite-size charge corrections, 20 runs: 2 to 5 s each on 4 vCPUs, summing to 60 s.", "Its runs, timed or not, include those on the perfect crystal, and the semilocal search for the defect's structures."]}}